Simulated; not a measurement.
{"formula": "LaIr3Ge2", "space_group": "P6/mmm", "property": "Raman spectrum", "method": {"name": "harmonic modes at Γ, from force constants by perturbation theory in r²SCAN", "program": "The DFT code, with our own scripts for the modes and their symmetries", "known_error": "In our tests on 8 metals, half of 23 measured Raman lines were met within 2.1%, but three were 13 to 15% off."}, "notes": ["The lines' areas aren't calculated.", "The k-points can move a metal's low modes far: in our tests a denser mesh raised one by half in one metal, and made a large imaginary one real in another.", "The values leave out spin–orbit coupling."], "caution": "Some of these results are doubtful; see the notes after them.", "values": {"lines_allowed_by_symmetry": 1, "strongest_line_cm-1": 218, "strongest_line_percent_of_area": null, "strongest_line_efficiency_1e-9_per_cm_per_sr": null, "total_efficiency_1e-9_per_cm_per_sr": null, "lines": [{"frequency_cm-1": 218, "symmetry": "E2g", "kinetic_energy_and_motion": "Ge 100%"}], "optical_modes_by_where_symmetry_allows_them": {"Raman": "E2g", "infrared": "2A2u + 3E1u", "neither Raman nor infrared": "B1g + B1u + B2u + E2u"}}, "structure": {"cell": {"a": 5.685, "c": 3.794}, "sites": [["La", "1a", 0, 0, 0], ["Ir", "3g", 0.5, 0, 0.5], ["Ge", "2c", "1/3", "2/3", 0]], "relaxed_in": "r²SCAN", "starting_structure": "a calculated one from the Materials Project"}, "ground_state": {"method": "r²SCAN", "program": "dft", "energy_above_hull_meV_per_atom": 9, "magnetic_order": "none"}, "notes_on_the_results": {"notes": ["In r²SCAN the crystal has no gap, so any laser would be in resonance.", "Its harmonic spectrum, by frozen waves, has a mode of 22i cm⁻¹ at L, so the crystal may distort at 0 K, and all of this is for the undistorted structure."]}, "run_times": {"this_property": ["r²SCAN DFPT Γ-point phonons with their ground state (6 atoms, 1,053 k-points): 6.3 min on 16 vCPUs (AMD EPYC)."]}}